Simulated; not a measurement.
{"formula": "TaNbFe", "space_group": "Ima2", "property": "Bader charges", "method": {"name": "r²SCAN, with Bader's analysis of the density", "program": "our DFT code", "known_error": "In our tests on over 100 crystals, our DFT code's and VASP's mean charges of an element differed by 0.01 e in the median, and by about 0.3 e at most, in perchlorates, where our DFT code's match a calculation with all the electrons."}, "notes": ["A Bader charge is not an oxidation state: in a salt it's usually smaller, and in an alloy it also counts how the atoms share the space.", "Our own script averages the atoms' charges, and gives any maximum of the density on a bond between two like atoms of a non-metal or metalloid to those atoms.", "Electrons between the atoms, as in an electride, count as an atom's unless the density has a maximum there.", "The values leave out spin–orbit coupling.", "The remaining notes are on the crystal's structure and ground state.", "r²SCAN puts the magnetic metals Cr, Fe and Co too low in energy beside many of their compounds, so one that has been made can seem unstable, most of all where that element is among its competing phases.", "r²SCAN can give a metal moments that are too large, or that the real one lacks, and can choose the wrong order."], "structure": {"cell": {"a": 4.959, "b": 6.185, "c": 6.185}, "sites": [["Ta", "4b", 0.25, 0.1594, 0], ["Nb", "4b", 0.25, 0.6608, 0.1798], ["Fe", "4a", 0, 0, 0.3401]], "relaxed_in": "r²SCAN", "starting_structure": "a calculated one from the Alexandria database"}, "values": {"mean_charges_e": {"Ta": 0.49, "Nb": 0.61, "Fe": -1.1}, "mean_basin_volumes_Å3": {"Ta": 17.0, "Nb": 15.8, "Fe": 14.6}}, "ground_state": {"method": "r²SCAN", "program": "our DFT code", "energy_above_hull_meV_per_atom": 88, "magnetic_order": "antiferromagnetic"}, "run_times": {"this_property": ["Our DFT code, r²SCAN single point with Bader charges (12 atoms, 480 k-points, spin-polarised): 58 s on 16 vCPUs (AMD EPYC)."]}}